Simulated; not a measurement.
{"formula": "Cs3La3PuO8", "space_group": "R-3m", "property": "magnetic ground state among collinear orders", "method": {"name": "r²SCAN", "program": "dft", "known_error": "On compounds of Ce, Yb and the actinides in our tests, it told rightly whether a magnet has a net moment or is an antiferromagnet in 29 of 41, and gave moments to 30 of 43 that have no magnetic order."}, "notes": ["The moments are spins alone, and a site's is that within a sphere whose radius is about 0.4 of its atom's shortest bond.", "A label such as O2 counts that element's sites, in the structure's order.", "The values with spin–orbit coupling rest on a further run, with no atom moved and the spins started along c. All the others leave it out. A small change in an actinide's spin doesn't show that the coupling matters little.", "A partly filled 5f shell has several states in r²SCAN, and a calculation can end in one that is up to 0.1 eV per atom above the lowest, with another gap and another ranking of the magnetic orders.", "The moments on plutonium are the spins alone, without the orbital moment, which opposes the spin and is usually as large or larger. The real moments on plutonium, and their order, may be quite different, or they may vanish.", "r²SCAN puts the filled 5f levels of plutonium too high and the empty ones too low, so the real gap may be much wider than r²SCAN's, as it was by 1.5 to 2 eV in our tests of three dioxides.", "With spin–orbit coupling a gap in r²SCAN is usually too narrow, so it needn't be nearer the real one than the gap without."], "caution": "Some of these results are doubtful; see the notes after them.", "values": {"magnetic_order": "ferromagnetic", "kind_of_order_is_decided_in_this_method": false, "net_moment_μB_per_formula_unit": 4.0, "magnetisation_T": 0.14, "site_moments_μB": {"Pu": 3.58, "O2": -0.02}, "with_spin_orbit": {"sizes_of_spin_moments_μB": {"Pu": 3.4}, "net_spin_moment_μB_per_formula_unit": 3.85}, "without_it_on_the_same_k_points": {"sizes_of_spin_moments_μB": {"Pu": 3.58}, "net_spin_moment_μB_per_formula_unit": 4.0}, "list_of_orders_from_another_structure_or_filling": [{"order": "spins opposed in 2/3 of the Pu–Pu pairs at 7.41 Å and 1/3 at 8.16 Å", "energy_meV_per_magnetic_atom": -25}, {"order": "spins opposed in 2/3 of the Pu–Pu pairs at 7.41 Å and 2/3 at 8.16 Å", "energy_meV_per_magnetic_atom": -25}, {"order": "spins opposed in none of the Pu–Pu pairs at 7.41 Å and all at 8.16 Å", "energy_meV_per_magnetic_atom": 0.0}, {"order": "parallel spins", "energy_meV_per_magnetic_atom": 0}]}, "structure": {"cell": {"a": 7.404, "c": 20.869}, "sites": [["Cs", "9d", 0.5, 0, 0.5], ["La", "9e", 0.5, 0, 0], ["Pu", "3a", 0, 0, 0], ["O", "6c", 0, 0, 0.2783], ["O", "18h", 0.1544, 0.8456, 0.0528]], "relaxed_in": "r²SCAN", "starting_structure": "a calculated one from the Alexandria database"}, "ground_state": {"method": "r²SCAN", "program": "dft", "energy_above_hull_meV_per_atom": 19}, "notes_on_the_results": {"notes": ["By their coarse meshes of k-points, the list's energies can be several meV off.", "The magnetic order is undecided, since the lowest states are too close to rank with confidence. One of them has opposed spins and no net moment, and the values are for another.", "This is the lowest state found from four collinear starts. The list's distances and energies, per Pu, are from rougher runs with fewer k-points, on the structure to which parallel spins first relaxed. With the two compared states relaxed and with the full k-points, the best other state lies 0.4 meV per Pu higher. The gap depends on the order: in r²SCAN and on the same k-points, another state, with opposed spins and no net moment, has a gap that is 0.08 eV wider.", "Parallel spins gain 31 meV per Pu by a distortion that changes the crystal's symmetry, to which an opposed order led, and the comparison allows for that. Much of that gain may come from another filling of the f orbitals, and not from the atoms' moves.", "A distortion to a lower symmetry shifts atoms by up to 0.01 Å, which is averaged out in the structure that is given.", "The list is from before parallel spins gained 31 meV per Pu, so its differences hold much of that gain, and aren't couplings of the spins.", "A run with spin–orbit coupling can settle in several states, so it was started both afresh and from the saved density of a run without the coupling. The start from the density gives the values with the coupling, since it ended 46 meV per Pu atom below the fresh start, which had a gap of 1.34 eV. These starts can't rule out a still lower state. Each run that read the density was on the DFT code, and its time includes a repeat of the run that saved it."]}}